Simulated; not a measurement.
{"formula": "TiMoN", "space_group": "P4/nmm", "property": "optical response and colour of a metal", "method": {"name": "r²SCAN", "program": "dft", "known_error": "In our tests on 21 metals, its reflectance near 633 nm missed the measured one by 4 percentage points in the median, but by 19 to 28 in copper, TiN and AuAl₂, and in an earlier test by 38 in VN."}, "notes": ["The spectrum is that of independent particles, without local fields or spin–orbit coupling. The free electrons' damping isn't calculated, but taken as 0.1 eV. The transitions between bands are smeared by 0.1 eV, and their lifetimes, which would smooth peaks and dips, are left out.", "A reflectance is a flat surface's at normal incidence, and the colour is that of its mirror reflection in daylight. They and ε are means over polarisations. The film is free-standing and has that mean ε, and the sunlight is AM1.5G. The sphere is far smaller than the wavelength, and a value for a range is a mean over photon energy. The dip is the lowest clear local minimum from 390 to 750 nm, and its place is only rough.", "The lowest plasmon is taken as the first energy at which ε₁ rises through zero with an ε₂ under 2, or under 5 if that zero is sharp. The strongest peak of energy loss can lie far higher. Over 8 eV ε₁ often grazes zero, so the plasmon can be many eV wide, and another zero could have counted. Its energy hasn't been tested against measurement."], "values": {"unscreened_plasma_energy_of_free_electrons_eV": 4.91, "least_unscreened_plasma_energy_over_polarisations_eV": 4.8, "polarisation_of_plasmon_and_onset": "none, as they are those of the mean ε", "lowest_plasmon_eV": 12.58, "interband_onset_eV": null, "reflectance_percent": {"450 nm": 54, "550 nm": 60, "633 nm": 57, "650 nm": 56}, "permittivity_at_633_nm": {"ε1": 5.6, "ε2": 29}, "dip_in_reflectance": {"wavelength_nm": 690, "reflectance_percent": 54}, "interband_ε2": {"0.5 eV": 47, "0.75 eV": 24, "1 eV": 25, "1.25 eV": 33, "1.5 eV": 30, "2 eV": 29, "3 eV": 14, "5 eV": 13}, "colour_CIELAB": {"L*": 81, "a*": -3, "b*": 4, "C*": 5}, "sunlight_absorbed_by_an_opaque_piece_percent": 41, "daylight_through_a_10_nm_film_percent": 17, "width_of_hyperbolic_range_eV": 0.0, "absorption_of_a_small_sphere_in_water_um2_per_um3": {"400 to 700 nm": 13, "700 to 1350 nm": 4.6}, "mean_interband_ε2_from_800_to_2500_nm": 30}, "structure": {"origin_choice": 2, "cell": {"a": 3.053, "c": 7.589}, "sites": [["Ti", "2c", 0.25, 0.25, 0.1416], ["Mo", "2c", 0.25, 0.25, 0.5929], ["N", "2c", 0.25, 0.25, 0.8705]], "relaxed_in": "r²SCAN", "starting_structure": "a calculated one from the Alexandria database"}, "ground_state": {"method": "r²SCAN", "program": "dft", "energy_above_hull_meV_per_atom": 116, "magnetic_order": "none"}, "notes_on_the_results": {"notes": ["The free electrons' plasma energy is 4.91 eV (4.8 across c and 5.1 along c). The mean ε₁ first rises through zero at 0.94 eV, but with an ε₂ of 26 that is too damped to count as a plasmon. The lowest zero that is sharp, or has little loss, is the plasmon at 12.58 eV.", "Up to 8 eV, the mean ε₂ of the transitions between bands has local peaks of 34 at 1.3 eV and 15 at 4.4 eV. It is already over 1 at 0.3 eV, the lowest energy that is looked at, so no onset is given. A clear window, in which it stays under 1 just above the plasmon, is looked for only where the plasmon lies under 5 eV.", "At 633 nm, depending on the polarisation, it reflects 55% across c and 60% along c, a contrast of 5 points.", "The absorption of a small sphere of it in water has no strong, clear peak between 0.5 and 5 eV, but rises to 37 μm² per μm³ by 5 eV. The sphere's plasmon needs ε₁ near −3.5 and a small ε₂.", "From 4.55 eV to 5.17 eV, ε₁ is negative for one polarisation and positive for another, and that is the widest of several such stretches. But to count as hyperbolic it has to be larger in size than ε₂ in both, and no such range is 0.05 eV wide. Within that stretch it comes nearest at 5.00 eV, where ε is −0.77 + 13i across c and 1.8 + 15i along c."]}, "run_times": {"this_property": ["r²SCAN single point with independent-particle optics (6 atoms, 784 k-points, 196-point k-mesh for the optics, 76 bands, k·p interpolation between the k-points): 37 s on 4 vCPUs (AMD EPYC)."]}}